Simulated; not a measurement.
{"formula": "CaFeGe2O6", "space_group": "P2_1/c", "property": "Bader charges", "method": {"name": "r²SCAN+U (U = 2.5 eV on Fe), with Bader's analysis of the density", "program": "our DFT code", "known_error": "In our tests on over 100 crystals, our DFT code's and VASP's mean charges of an element differed by 0.01 e in the median, and by about 0.3 e at most, in perchlorates, where our DFT code's match a calculation with all the electrons."}, "notes": ["A Bader charge is not an oxidation state: in a salt it's usually smaller, and in an alloy it also counts how the atoms share the space.", "Our own script averages the atoms' charges, and gives any maximum of the density on a bond between two like atoms of a non-metal or metalloid to those atoms.", "The remaining notes are on the crystal's structure and ground state.", "In our tests on oxides, the gap in r²SCAN with a U missed measured ones by 0.5 eV on average, and was about as often too wide as too narrow.", "r²SCAN+U can choose the wrong magnetic order, or give one to a crystal that really has none."], "caution": "The crystal's structure or ground state is in some doubt; see the notes after the results.", "values": {"mean_charges_e": {"Ca": 1.65, "Fe": 1.49, "Ge": 2.46, "O": -1.34}, "mean_basin_volumes_Å3": {"Ca": 12.0, "Fe": 9.4, "Ge": 7.5, "O": 13.8}}, "structure": {"cell": {"a": 10.326, "b": 9.088, "c": 5.266, "beta": 104.85}, "sites": [["Ca", "4e", 0.225, 0.0501, 0.0353], ["Fe", "4e", 0.2648, 0.663, 0.0372], ["Ge", "4e", 0.0146, 0.1486, 0.4022], ["Ge", "4e", 0.4558, 0.1519, 0.6822], ["O", "4e", 0.0821, 0.525, 0.8522], ["O", "4e", 0.1049, 0.2449, 0.6898], ["O", "4e", 0.1463, 0.6715, 0.3089], ["O", "4e", 0.3611, 0.0083, 0.7445], ["O", "4e", 0.371, 0.6459, 0.74], ["O", "4e", 0.3983, 0.194, 0.3386]], "relaxed_in": "r²SCAN+U (U = 2.5 eV on Fe)", "starting_structure": "a calculated one from the Materials Project"}, "ground_state": {"method": "r²SCAN+U", "program": "our DFT code", "energy_above_hull_meV_per_atom": 24, "magnetic_order": "antiferromagnetic"}, "notes_on_the_results": {"notes": ["The remaining notes are on the crystal's structure and ground state.", "Started from a learned potential's guess instead, DFT relaxes the crystal into another form, with space group P2_1/c and 12.16 Å³ per atom, which is 18 meV per atom lower.", "Another structure of this formula, one from the Materials Project in space group C2/c, lies 18 meV per atom below the crystal."]}, "run_times": {"this_property": ["Our DFT code, r²SCAN+U single point with Bader charges (40 atoms, 84 k-points, spin-polarised): 4.0 min on 16 vCPUs (Intel Xeon)."]}}